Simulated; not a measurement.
{"formula": "Cr2RhIr", "space_group": "Pmmm", "property": "magnetocrystalline anisotropy and orbital moments", "method": {"name": "r²SCAN with spin–orbit coupling, in the projected form, by second variation, summed by tetrahedra", "program": "dft", "known_error": "On 20 ferromagnetic metals in our tests, given their measured structures and orders, it had the measured easy direction for 16 and the anisotropy constant within a factor of two for 10, but another order can reverse its sign. r²SCAN has no unique form for spins that can tilt. On 60 random magnets with small cells, in the DFT code but with smearing, older PAW data and coarser k-meshes, the spin–orbit part in its multicollinear form, which we trust less, differed from the projected form's by a median of 21%, and had the other sign for 6. In the projected form, second variation came within 10% of self-consistent runs for 56 of the 58 of those that had both."}, "notes": ["In the calculated order, spins are opposed in all of the Cr–Cr pairs at 2.72 Å and in none at 3.69 Å. The real crystal's pattern can be another.", "With so heavy an element, second variation can be a third off a self-consistent result.", "The anisotropy is for 0 K, and includes the dipolar energy. We haven't tested the orbital moments against measurements.", "The remaining notes are on the crystal's structure and ground state.", "r²SCAN can give a metal moments that are too large, or that the real one lacks, and can choose the wrong order.", "r²SCAN's large moments on Cr made several metals' volumes over 5% too large in our tests."], "structure": {"cell": {"a": 2.716, "b": 3.687, "c": 5.435}, "sites": [["Cr", "2q", 0, 0, 0.251], ["Rh", "1f", 0.5, 0.5, 0], ["Ir", "1h", 0.5, 0.5, 0.5]], "relaxed_in": "r²SCAN", "starting_structure": "a calculated one from the Alexandria database"}, "values": {"anisotropy_constant_MJ_per_m3": 4.73, "anisotropy_energy_meV_per_magnetic_atom": 0.8, "easy_axis": "a", "hard_axis": "b", "direction_is_clear_of_the_k_point_error": true, "orbital_moments_μB": {"spins along a": {"Cr": 0.024}, "spins along c": {"Cr": 0.027}}}, "ground_state": {"method": "r²SCAN", "program": "dft", "energy_above_hull_meV_per_atom": null, "magnetic_order": "antiferromagnetic"}, "notes_on_the_results": {"notes": ["Spin–orbit coupling is added to the collinear state by second variation. In r²SCAN the spin moments within atomic spheres are Cr ±2.79 μB.", "The easiest direction is a. Spins along c cost 0.80 meV per magnetic atom more, and along b, the hardest, 2.23. The barrier between the first two is K = 4.73 MJ/m³, to within about 0.28 from the k-points and how they are summed.", "In meV per magnetic atom, the energy along c less that along a is made of +0.87 from spin–orbit coupling in second variation with smearing, −0.07 from removing the smearing and +0.00 from the dipolar fields between the atoms (without a sample's shape). Half the change in each element's spin–orbit energy is Cr +0.02, Rh −0.37, Ir +1.24. That splits what two elements cause together equally between them, and would add up to the first part if second order were exact.", "Orbital moments are means over a site's atoms, projected on orthogonalised (Löwdin) atomic orbitals, in second variation, and positive where parallel to the atom's spin.", "The dipolar part is summed over the spin density of the run without spin–orbit coupling. It leaves out each atom's field on itself, taking an atom to be all the points that lie nearest to it.", "In its projected form, r²SCAN sees the spin density only along the direction that is being tested, so a tilt of the spins away from that direction has no exchange field.", "The finest k-mesh has 3,456 points. The directions' energies are summed on it by tetrahedra, which have no smearing but converge more slowly with the k-mesh. The density, the spin and orbital moments and the elements' shares have a Gaussian smearing of 0.1 eV. The PAW data and the cutoff, of 627 eV, are the defaults of the DFT code.", "The remaining notes are on the crystal's structure and ground state.", "The energy above the hull isn't given."]}, "run_times": {"this_property": ["r²SCAN single point (8 atoms, 432 k-points, spin-polarised): 70 s on 4 vCPUs (Intel Xeon).", "NumPy and SciPy, dipolar sum over the spin density: 6 s on 4 vCPUs (Intel Xeon).", "r²SCAN single point with force-theorem magnetic anisotropy, continued from the converged state (8 atoms, 432 k-points, 3,456-point k-mesh for the non-self-consistent bands, spin-polarised): 12 min on 4 vCPUs (Intel Xeon).", "Together these used 51 vCPU-minutes."]}}